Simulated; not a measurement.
{"formula": "ScPd3In2", "space_group": "P4/mmm", "property": "optical response and colour of a metal", "method": {"name": "r²SCAN", "program": "dft", "known_error": "In our tests on 21 metals, its reflectance near 633 nm missed the measured one by 4 percentage points in the median, but by 19 to 28 in copper, TiN and AuAl₂, and in an earlier test by 38 in VN."}, "notes": ["The spectrum is that of independent particles, without local fields or spin–orbit coupling. The free electrons' damping isn't calculated, but taken as 0.1 eV. The transitions between bands are smeared by 0.1 eV, and their lifetimes, which would smooth peaks and dips, are left out.", "A reflectance is a flat surface's at normal incidence, and the colour is that of its mirror reflection in daylight. They and ε are means over polarisations. The film is free-standing and has that mean ε, and the sunlight is AM1.5G. The sphere is far smaller than the wavelength, and a value for a range is a mean over photon energy.", "The lowest plasmon is taken as the first energy at which ε₁ rises through zero with an ε₂ under 2, or under 5 if that zero is sharp. The strongest peak of energy loss can lie far higher. Over 8 eV ε₁ often grazes zero, so the plasmon can be many eV wide, and another zero could have counted. Its energy hasn't been tested against measurement."], "caution": "The crystal's structure or ground state is in some doubt; see the notes after the results.", "structure": {"cell": {"a": 3.324, "c": 9.552}, "sites": [["Sc", "1a", 0, 0, 0], ["Pd", "1d", 0.5, 0.5, 0.5], ["Pd", "2h", 0.5, 0.5, 0.1622], ["In", "2g", 0, 0, 0.3322]], "relaxed_in": "r²SCAN", "starting_structure": "a calculated one from the Alexandria database"}, "values": {"unscreened_plasma_energy_of_free_electrons_eV": 5.83, "least_unscreened_plasma_energy_over_polarisations_eV": 5.16, "polarisation_of_plasmon_and_onset": "across c", "lowest_plasmon_eV": 11.86, "interband_onset_eV": null, "reflectance_percent": {"450 nm": 41, "550 nm": 50, "633 nm": 53, "650 nm": 54}, "permittivity_at_633_nm": {"ε1": -3.9, "ε2": 13}, "interband_ε2": {"0.5 eV": 28, "0.75 eV": 36, "1 eV": 20, "1.25 eV": 19, "1.5 eV": 14, "2 eV": 13, "3 eV": 10, "5 eV": 9.1}, "plasmonic_quality_−ε1/ε2_at_633_nm": 0.3, "colour_CIELAB": {"L*": 76, "a*": 0, "b*": 10, "C*": 10}, "sunlight_absorbed_by_an_opaque_piece_percent": 39, "daylight_through_a_10_nm_film_percent": 37, "width_of_hyperbolic_range_eV": 0.0, "absorption_of_a_small_sphere_in_water_um2_per_um3": {"400 to 700 nm": 23, "700 to 1350 nm": 6.9}, "mean_interband_ε2_from_800_to_2500_nm": 23}, "ground_state": {"method": "r²SCAN", "program": "dft", "energy_above_hull_meV_per_atom": 64, "magnetic_order": "none"}, "notes_on_the_results": {"notes": ["The free electrons' plasma energy is 5.83 eV (6.1 across c and 5.2 along c). The plasmon is given for light polarised across c, where the crystal conducts best. That polarisation's ε₁ first rises through zero at 2.38 eV, but with an ε₂ of 10 that is too damped to count as a plasmon. The lowest zero that is sharp, or has little loss, is the plasmon at 11.86 eV.", "For light polarised across c, the ε₂ of the transitions between bands is already over 1 at 0.3 eV, the lowest energy that is looked at, so no onset is given. A clear window, in which it stays under 1 just above the plasmon, is looked for only where the plasmon lies under 5 eV.", "At 633 nm, by axis, ε is −1.5 + 12i across c and −8.6 + 14i along c. Depending on the polarisation, it reflects 49% across c and 63% along c, a contrast of 14 points.", "The absorption of a small sphere of it in water has no strong, clear peak between 0.5 and 5 eV, but rises to 48 μm² per μm³ by 5 eV. The sphere's plasmon needs ε₁ near −3.5 and a small ε₂.", "From 4.71 eV to 5.28 eV, ε₁ is negative for one polarisation and positive for another, and that is the widest of several such stretches. But to count as hyperbolic it has to be larger in size than ε₂ in both, and no such range is 0.05 eV wide. Within that stretch it comes nearest at 5.12 eV, where ε is −2.7 + 7.7i across c and 4.8 + 11i along c.", "The remaining notes are on the crystal's structure and ground state.", "Another structure of this formula, one from Alexandria in space group P-3m1, lies 60 meV per atom below the crystal."]}, "run_times": {"this_property": ["r²SCAN single point with independent-particle optics (6 atoms, 588 k-points, 147-point k-mesh for the optics, 99 bands, k·p interpolation between the k-points): 45 s on 4 vCPUs (AMD EPYC)."]}}